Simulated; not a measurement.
{"formula": "HfTiMoAu", "space_group": "P4mm", "property": "orbital make-up of the electronic states", "method": {"name": "r²SCAN, with Löwdin's projections of the states", "program": "our DFT code", "known_error": "In our tests on 61 crystals, our DFT code and VASP agreed within 0.05 eV on a centre and 1 point on a share nine times in ten, but another choice of orbitals often changes a share by 10 to 60% of itself, and typically moves a centre by 0.1 eV, or by 0.3 for an early metal's d and 0.7 for a metal's p."}, "notes": ["Our DFT code projects the states on free atoms' orbitals, made orthogonal by Löwdin's method, and our own script averages over energy, so counts and shares are approximate.", "A shell's centre is the mean energy of the middle 80% of its filled states, over all its element's atoms, and its marks are the means around their 10% and 90% points. Its count includes its share of the bonds, so a formally empty shell has one too.", "Energies are from the Fermi level, and states are counted down to −12 eV, or −17 for Hf 5d, Ti 3d and Mo 4d. A shell may have gaps between its marks, so its centre is a mean and needn't be a level. Weight in a distant band can pull a mark far out, and the centre too.", "Densities of states are of both spins, and are converged to about 5%, except beside narrow peaks and in dips. Those at the Fermi level are averaged over about 0.1 eV, so beside a steep edge they take in its tail.", "The rest of the states lies in shells that aren't named, such as most elements' outer s, or in no orbital, as between the atoms. Most metals' empty p shells aren't projected on, so their neighbours' counts and shares take in part of that weight.", "These states are calculated without spin–orbit coupling, which would split Au 5d and Hf 5d."], "values": {"filled_shells": {"Hf 5d": {"electrons_per_atom": 3.0, "centre_eV": -2.32, "lower_mark_eV": -5.7, "upper_mark_eV": -0.5}, "Ti 3d": {"electrons_per_atom": 2.8, "centre_eV": -1.62, "lower_mark_eV": -4.5, "upper_mark_eV": -0.3}, "Mo 4d": {"electrons_per_atom": 5.5, "centre_eV": -1.76, "lower_mark_eV": -3.4, "upper_mark_eV": -0.6}, "Au 5d": {"electrons_per_atom": 9.5, "centre_eV": -5.48, "lower_mark_eV": -6.2, "upper_mark_eV": -3.9}}, "states_at_the_fermi_level_per_eV_per_atom": 0.75, "mean_states_per_eV_per_atom_in_ranges_from_the_fermi_level": {"−1.5 to 0 eV": 1.01, "−0.3 to 0 eV": 0.73, "0 to 0.3 eV": 0.73, "0 to 1.5 eV": 0.71}, "shares_at_the_fermi_level_percent": {"Ti 3d": 31, "Mo 4d": 22, "Hf 5d": 22, "Au 5d": 4, "the rest": 22}, "states_at_the_fermi_level_per_eV_per_atom_of_its_element": {"Hf 5d": 0.64, "Ti 3d": 0.92, "Mo 4d": 0.66, "Au 5d": 0.13}}, "structure": {"cell": {"a": 3.308, "c": 6.399}, "sites": [["Hf", "1a", 0, 0, 0], ["Ti", "1a", 0, 0, 0.4668], ["Mo", "1b", 0.5, 0.5, 0.2494], ["Au", "1b", 0.5, 0.5, 0.7271]], "relaxed_in": "r²SCAN", "starting_structure": "a calculated one from the Alexandria database"}, "ground_state": {"method": "r²SCAN", "program": "our DFT code", "energy_above_hull_meV_per_atom": 12, "magnetic_order": "none"}, "notes_on_the_results": {"notes": ["Within 1.5 eV of the Fermi level the density of states, per eV and atom and averaged over about 0.1 eV, is highest (1.54) at −1.20 eV. It stays above half of that from −1.68 to −0.38 eV, which reaches beyond those 1.5 eV. Within 1.5 eV of the Fermi level it is lowest (0.40) at +1.05 eV."]}, "run_times": {"this_property": ["Our DFT code, r²SCAN single point with density of states (4 atoms, 726 k-points, 4,400-point k-mesh for the density of states): 50 s on 4 vCPUs (AMD EPYC)."]}}